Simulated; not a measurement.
{"formula": "MgCu7", "space_group": "Fm-3m", "property": "optical response and colour of a metal", "method": {"name": "r²SCAN", "program": "dft", "known_error": "In our tests on 21 metals, its reflectance near 633 nm missed the measured one by 4 percentage points in the median, but by 19 to 28 in copper, TiN and AuAl₂, and in an earlier test by 38 in VN."}, "notes": ["The spectrum is that of independent particles, without local fields or spin–orbit coupling. The free electrons' damping isn't calculated, but taken as 0.1 eV. The transitions between bands are smeared by 0.1 eV, and their lifetimes, which would smooth peaks and dips, are left out.", "A reflectance is a flat surface's at normal incidence, and the colour is that of its mirror reflection in daylight. They and ε are means over polarisations. The film is free-standing and has that mean ε, and the sunlight is AM1.5G. The sphere is far smaller than the wavelength, and a value for a range is a mean over photon energy.", "r²SCAN puts the filled d bands of Cu too high, so any transitions from them begin too low, in a true metal by some tenths of an eV.", "The lowest plasmon is taken as the first energy at which ε₁ rises through zero with an ε₂ under 2, or under 5 if that zero is sharp. The strongest peak of energy loss can lie far higher. Over 8 eV ε₁ often grazes zero, so the plasmon can be many eV wide, and another zero could have counted. Its energy hasn't been tested against measurement."], "values": {"unscreened_plasma_energy_of_free_electrons_eV": 8.2, "lowest_plasmon_eV": 10.05, "interband_onset_eV": null, "reflectance_percent": {"450 nm": 51, "550 nm": 71, "633 nm": 79, "650 nm": 82}, "permittivity_at_633_nm": {"ε1": -12, "ε2": 6.0}, "interband_ε2": {"0.5 eV": 32, "0.75 eV": 13, "1 eV": 7.1, "1.25 eV": 4.2, "1.5 eV": 2.6, "2 eV": 5.4, "3 eV": 6.3, "5 eV": 6.5}, "plasmonic_quality_−ε1/ε2_at_633_nm": 2.0, "colour_CIELAB": {"L*": 87, "a*": 0, "b*": 17, "C*": 17}, "sunlight_absorbed_by_an_opaque_piece_percent": 19, "daylight_through_a_10_nm_film_percent": 46, "absorption_of_a_small_sphere_in_water_um2_per_um3": {"400 to 700 nm": 31, "700 to 1350 nm": 0.98}, "mean_interband_ε2_from_800_to_2500_nm": 9.2}, "structure": {"cell": {"a": 7.293}, "sites": [["Mg", "4a", 0, 0, 0], ["Cu", "4b", 0.5, 0.5, 0.5], ["Cu", "24d", 0, 0.25, 0.25]], "relaxed_in": "r²SCAN", "starting_structure": "a calculated one from the Alexandria database"}, "ground_state": {"method": "r²SCAN", "program": "dft", "energy_above_hull_meV_per_atom": 57, "magnetic_order": "none"}, "notes_on_the_results": {"notes": ["With the transitions between bands, the lowest plasmon lies at 10.05 eV, where the mean ε₁ rises through zero and ε₂, with the free electrons' part, is 1.4.", "Up to 8 eV, the mean ε₂ of the transitions between bands has a local peak of 8.0 at 3.5 eV. It is already over 1 at 0.3 eV, the lowest energy that is looked at, so no onset is given. A clear window, in which it stays under 1 just above the plasmon, is looked for only where the plasmon lies under 5 eV.", "The absorption of a small sphere of it in water has no strong, clear peak between 0.5 and 5 eV, but rises to 80 μm² per μm³ by 5 eV. The sphere's plasmon needs ε₁ near −3.5 and a small ε₂."]}, "run_times": {"this_property": ["r²SCAN single point with independent-particle optics (8 atoms, 9×9×9 k-mesh, 105 bands, k·p interpolation between the k-points): 44 s on 4 vCPUs (AMD EPYC)."]}}